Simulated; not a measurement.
{"formula": "K3CuF6", "space_group": "P2_1/c", "property": "altermagnetism and spin splitting", "method": {"name": "r²SCAN", "program": "dft", "known_error": "Its classing of a given order agreed with a second analysis for all 137 antiferromagnets in our tests, so it is as sure as the calculated order and structure."}, "notes": ["These values belong to the calculated collinear order, which may well not be the real one, and another order would have others.", "In the calculated order, spins are opposed in all of the Cu–Cu pairs at 6.02 Å and in none at 6.07 Å. The real crystal's pattern can be another.", "The remaining notes are on the crystal's structure and ground state.", "r²SCAN can choose the wrong magnetic order, or give one to a crystal that really has none."], "caution": "The crystal's structure or ground state is in some doubt; see the notes after the results.", "structure": {"cell": {"a": 6.022, "b": 6.182, "c": 10.437, "beta": 124.78}, "sites": [["K", "2a", 0, 0, 0], ["K", "4e", 0.2633, 0.048, 0.7503], ["Cu", "2d", 0.5, 0, 0.5], ["F", "4e", 0.2054, 0.0303, 0.2888], ["F", "4e", 0.2855, 0.6736, 0.0392], ["F", "4e", 0.3839, 0.248, 0.0507]], "relaxed_in": "r²SCAN", "starting_structure": "a calculated one from the Alexandria database"}, "values": {"is_altermagnet": false, "largest_spin_moment_within_a_sphere_μB": 1.22, "best_other_order_less_best_altermagnet_meV_per_magnetic_atom": -0.6}, "ground_state": {"method": "r²SCAN", "program": "dft", "energy_above_hull_meV_per_atom": 0, "magnetic_order": "antiferromagnetic", "kind_of_order_is_decided_in_this_method": false}, "notes_on_the_results": {"notes": ["It isn't an altermagnet, since a translation takes one spin's atoms to the other's, which makes the two spins' bands the same at every k-point. Of the orders that were searched, the best altermagnet lies 0.6 meV per Cu higher. That compares the best order of each sort on the structure and k-points of the search's rougher runs, and so leaves out what each gains by relaxing.", "The remaining notes are on the crystal's structure and ground state.", "The magnetic order is undecided, since the lowest states are too close to rank with confidence.", "The gap depends on the order: in r²SCAN and on the same k-points, another state, with a net moment of 2.0 μB per formula unit, has a gap that is 0.13 eV narrower.", "Without a U, the gap in r²SCAN of a compound with moments on an open d shell can be several times too narrow."]}}